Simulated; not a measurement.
{"material": "amorphous Al₀.₈Ga₀.₂O₁.₅ on 4H-SiC", "family": "amorphous insulators on GaN and silicon carbide", "design": {"channel": "4H-SiC", "host": "Al", "guest": "Ga", "share": 0.2, "nitrogen": 0}, "what": "one cell of amorphous Al₀.₈Ga₀.₂O₁.₅", "formula": "Al40Ga10O75", "method": "Quenched from the melt with the learned potential PET-MAD, which also gave the vibrations, and relaxed with its cell in r²SCAN (our DFT code). The gap with vibrations is from one snapshot, so its difference from the gap at rest is noisy. A gap is at Γ. It passes over one filled level for every 20 anions, and up to as many empty ones that are spread over fewer than ten atoms. Our DFT code is version 0.2.0, and VASP is version 6.6.1, in our patched build r10. PET-MAD gives forces in two ways, as the gradient of its energy and by a quicker direct prediction, which needn't agree with it. This cell was quenched with the gradient, and the glasses in the method's own check against measurements with the direct forces. The optical permittivity is from r²SCAN in VASP.", "check_against_measurements": {"summary": "Barriers for holes were compared with 18 photoemission values from three groups, mostly of simple oxides on GaN. A change of insulator within one group's values was 0.63 eV off, against 1.03 eV for predicting no change, but among the metal oxides alone it was hardly better than predicting no change. Barriers for electrons failed the same check (1.6 eV off, no better than no change), and oxynitrides, the interface's own dipole and the other properties are unchecked.", "properties": {"barrier for holes": {"bar": "missed, with an error in a change of 0.63 eV, where 0.5 was allowed and predicting no change gives 1.03", "least_change_taken_as_resolved": "0.65 eV"}}, "failed": {"barrier for electrons": "an error in a change of 1.63 eV, against a bar of 0.50 and 1.60 for predicting no change"}}, "known_limit": "Against 12 measured cases on GaN and SiC, ten of this method's conduction edges were within about 0.8 eV, as often high as low. MgO's was about 3 eV too low, and that of an oxide of Al and Ti 1.5 eV too high. So a change in the barrier for electrons between insulators was no better than predicting none.", "caveats": ["By our own rule, a cell is partly crystallised if its cations' strongest Bragg peak is over half a perfect crystal's. Glassy ones have 0.15 to 0.4 of it, and some lie between.", "The hybrid's gaps of these glasses can miss those of real films by about 2 eV either way. Silica's is 9.9 eV against a measured 8.9 (Afanas'ev and Stesmans, 2000), and MgO's barriers on GaN are 2.3 eV for holes and 0.1 for electrons, against a measured 1.2 and 2.8 (Supardan and colleagues, 2019)."], "quench_ps": 13.8, "partly_crystallised": false, "density_g_cm3": 3.188, "optical_permittivity_zz": 2.676, "gap_ev": {"r2scan": 3.69, "hse06": 4.805, "dielectric_dependent_pbe0": 6.784, "dielectric_dependent_pbe0_with_vibrations": 6.461}, "cations": {"Al": {"anions_around": 4.475, "median_bond_angstrom": 1.807}, "Ga": {"anions_around": 4.3, "median_bond_angstrom": 1.885}}, "largest_force_left_ev_angstrom": 0.026, "structure_from_learned_potential": {"lattice_angstrom": [[11.588, 0.0, 0.0], [0.0, 11.588, 0.0], [0.0, 0.0, 11.588]], "sites_fractional": [["Al", 0.3893, 0.9307, 0.6291], ["O", 0.5731, 0.1036, 0.1242], ["O", 0.1159, 0.7942, 0.4958], ["O", 0.3819, 0.2369, 0.2135], ["Al", 0.1512, 0.7874, 0.6481], ["Al", 0.8717, 0.2191, 0.9404], ["O", 0.3209, 0.488, 0.5216], ["Ga", 0.1446, 0.0088, 0.7395], ["Al", 0.6077, 0.2105, 0.0264], ["Al", 0.9783, 0.2052, 0.7401], ["Al", 0.8186, 0.0643, 0.1236], ["O", 0.4794, 0.407, 0.7033], ["O", 0.2808, 0.9276, 0.3518], ["O", 0.23, 0.4064, 0.3266], ["O", 0.214, 0.4433, 0.7484], ["Al", 0.9529, 0.5871, 0.1055], ["Al", 0.6447, 0.9463, 0.5517], ["O", 0.7535, 0.1666, 0.0242], ["Al", 0.0224, 0.7046, 0.3874], ["Al", 0.9673, 0.8641, 0.0065], ["O", 0.9209, 0.8434, 0.3786], ["Al", 0.9313, 0.4459, 0.8595], ["O", 0.3119, 0.2362, 0.8284], ["O", 0.7151, 0.7689, 0.0846], ["O", 0.9397, 0.6299, 0.27], ["O", 0.5351, 0.8701, 0.6345], ["O", 0.8207, 0.3256, 0.2008], ["Ga", 0.4707, 0.5946, 0.8616], ["O", 0.0972, 0.6952, 0.766], ["O", 0.0114, 0.4563, 0.1577], ["Ga", 0.2984, 0.5347, 0.2597], ["O", 0.0563, 0.0137, 0.3983], ["O", 0.2404, 0.1627, 0.3782], ["Al", 0.9869, 0.3086, 0.1844], ["O", 0.2257, 0.0204, 0.8723], ["O", 0.8841, 0.4502, 0.483], ["O", 0.6001, 0.205, 0.3143], ["O", 0.2639, 0.6733, 0.6364], ["O", 0.6164, 0.413, 0.3594], ["Al", 0.2278, 0.9642, 0.0185], ["Al", 0.3736, 0.0956, 0.8725], ["O", 0.8231, 0.2225, 0.4274], ["O", 0.8428, 0.9462, 0.0333], ["Ga", 0.7289, 0.2977, 0.3313], ["Al", 0.3225, 0.6786, 0.0164], ["Al", 0.4289, 0.9414, 0.4023], ["Ga", 0.8022, 0.7546, 0.4435], ["Al", 0.0669, 0.102, 0.113], ["Al", 0.7528, 0.8423, 0.9642], ["Al", 0.5128, 0.4957, 0.0921], ["O", 0.4678, 0.6409, 0.0245], ["O", 0.0372, 0.9123, 0.6623], ["O", 0.3098, 0.6364, 0.8704], ["O", 0.528, 0.6327, 0.4978], ["O", 0.5107, 0.1998, 0.9092], ["O", 0.9777, 0.5629, 0.9469], ["Al", 0.9628, 0.6658, 0.8324], ["O", 0.424, 0.4478, 0.2119], ["O", 0.7183, 0.6787, 0.335], ["Al", 0.7159, 0.6596, 0.1782], ["Al", 0.8995, 0.0017, 0.3396], ["O", 0.3665, 0.0358, 0.0161], ["O", 0.0967, 0.35, 0.5508], ["O", 0.909, 0.5484, 0.7417], ["O", 0.9669, 0.208, 0.0565], ["Al", 0.5397, 0.8693, 0.7877], ["Al", 0.7637, 0.4052, 0.0828], ["O", 0.2396, 0.6122, 0.1298], ["Al", 0.3428, 0.1784, 0.4894], ["Al", 0.4055, 0.3759, 0.5779], ["O", 0.1314, 0.7684, 0.2887], ["O", 0.6789, 0.0792, 0.6057], ["O", 0.8973, 0.1233, 0.8311], ["O", 0.6529, 0.8892, 0.872], ["Ga", 0.3696, 0.645, 0.5167], ["O", 0.2476, 0.9051, 0.6704], ["Ga", 0.6031, 0.5701, 0.3659], ["O", 0.9204, 0.6739, 0.5135], ["Al", 0.2417, 0.7915, 0.3954], ["Al", 0.4914, 0.3197, 0.3036], ["O", 0.1991, 0.0326, 0.1664], ["Ga", 0.4154, 0.094, 0.1503], ["Ga", 0.4449, 0.3287, 0.8355], ["O", 0.3069, 0.2616, 0.6086], ["O", 0.891, 0.7861, 0.8936], ["Al", 0.204, 0.2943, 0.7196], ["O", 0.7155, 0.585, 0.6111], ["Al", 0.8583, 0.5556, 0.5918], ["Al", 0.179, 0.4472, 0.471], ["O", 0.536, 0.7002, 0.7616], ["Al", 0.2407, 0.2682, 0.2659], ["O", 0.9535, 0.0573, 0.2066], ["Al", 0.1828, 0.0325, 0.3199], ["O", 0.5891, 0.581, 0.2005], ["O", 0.3191, 0.6581, 0.3602], ["O", 0.0097, 0.3273, 0.8209], ["O", 0.714, 0.8087, 0.5597], ["Al", 0.9554, 0.312, 0.4904], ["O", 0.7993, 0.5516, 0.1051], ["O", 0.8696, 0.0067, 0.4965], ["Al", 0.6164, 0.6941, 0.6163], ["O", 0.6152, 0.364, 0.0815], ["O", 0.0172, 0.737, 0.0808], ["O", 0.0013, 0.3283, 0.3404], ["O", 0.2512, 0.8125, 0.0492], ["Al", 0.2177, 0.5895, 0.7571], ["O", 0.5879, 0.9544, 0.4124], ["O", 0.4597, 0.9995, 0.2655], ["O", 0.4342, 0.2954, 0.4455], ["Al", 0.8038, 0.1332, 0.5513], ["O", 0.8243, 0.3707, 0.9442], ["O", 0.374, 0.8188, 0.497], ["Al", 0.6066, 0.0528, 0.2809], ["O", 0.4335, 0.9817, 0.7804], ["O", 0.3978, 0.0422, 0.5225], ["O", 0.7571, 0.0263, 0.261], ["O", 0.9039, 0.2296, 0.6144], ["Al", 0.0038, 0.9223, 0.5108], ["O", 0.1189, 0.1601, 0.7033], ["Ga", 0.9746, 0.4874, 0.3348], ["Al", 0.1526, 0.7409, 0.1468], ["O", 0.0704, 0.9711, 0.0154], ["O", 0.0968, 0.5636, 0.4156], ["O", 0.127, 0.2357, 0.1763], ["O", 0.4762, 0.4526, 0.9341]]}, "structure_after_r2scan": {"lattice_angstrom": [[12.008, 0.104, 0.081], [0.104, 11.429, -0.132], [0.081, -0.132, 11.301]], "sites_fractional": [["Al", 0.3861, 0.9252, 0.6357], ["O", 0.5797, 0.0951, 0.1201], ["O", 0.1154, 0.797, 0.4949], ["O", 0.3848, 0.2384, 0.2154], ["Al", 0.1511, 0.7894, 0.6494], ["Al", 0.871, 0.2077, 0.942], ["O", 0.3147, 0.4917, 0.5174], ["Ga", 0.145, 0.0095, 0.7464], ["Al", 0.6115, 0.2068, 0.0232], ["Al", 0.9877, 0.2063, 0.7301], ["Al", 0.8089, 0.0553, 0.13], ["O", 0.4616, 0.4261, 0.72], ["O", 0.2812, 0.9288, 0.3528], ["O", 0.2294, 0.4062, 0.3198], ["O", 0.2205, 0.4481, 0.7523], ["Al", 0.9536, 0.5872, 0.1023], ["Al", 0.6388, 0.9522, 0.56], ["O", 0.7556, 0.1614, 0.0255], ["Al", 0.0222, 0.7084, 0.3846], ["Al", 0.9655, 0.8605, 0.0007], ["O", 0.9231, 0.8485, 0.3792], ["Al", 0.944, 0.4382, 0.8516], ["O", 0.3068, 0.2341, 0.8398], ["O", 0.7126, 0.7701, 0.0792], ["O", 0.94, 0.6342, 0.2673], ["O", 0.5335, 0.8698, 0.6382], ["O", 0.822, 0.3296, 0.1979], ["Ga", 0.4659, 0.5757, 0.847], ["O", 0.0982, 0.6943, 0.7668], ["O", 0.0129, 0.456, 0.1541], ["Ga", 0.3021, 0.5317, 0.2562], ["O", 0.0555, 0.0184, 0.4016], ["O", 0.2424, 0.1642, 0.3797], ["Al", 0.9918, 0.3071, 0.1782], ["O", 0.2234, 0.0264, 0.8803], ["O", 0.8819, 0.4537, 0.4737], ["O", 0.6009, 0.2059, 0.3134], ["O", 0.2623, 0.6769, 0.6341], ["O", 0.6171, 0.4124, 0.3657], ["Al", 0.2225, 0.9621, 0.0238], ["Al", 0.3662, 0.0908, 0.8811], ["O", 0.8219, 0.2181, 0.4225], ["O", 0.8424, 0.9421, 0.0303], ["Ga", 0.7288, 0.2979, 0.3285], ["Al", 0.331, 0.6783, 0.0157], ["Al", 0.425, 0.9429, 0.4059], ["Ga", 0.8055, 0.7607, 0.4432], ["Al", 0.059, 0.096, 0.1124], ["Al", 0.7549, 0.839, 0.9558], ["Al", 0.5165, 0.4976, 0.0933], ["O", 0.4706, 0.6412, 0.0246], ["O", 0.0406, 0.9128, 0.6697], ["O", 0.3174, 0.6381, 0.8658], ["O", 0.5261, 0.6332, 0.4981], ["O", 0.5056, 0.1938, 0.9137], ["O", 0.9828, 0.5575, 0.9415], ["Al", 0.966, 0.6599, 0.8262], ["O", 0.4345, 0.4512, 0.2212], ["O", 0.7215, 0.6806, 0.335], ["Al", 0.7187, 0.6608, 0.1741], ["Al", 0.8992, 0.0097, 0.3468], ["O", 0.3586, 0.0326, 0.0265], ["O", 0.091, 0.3564, 0.5449], ["O", 0.9111, 0.5425, 0.7349], ["O", 0.9733, 0.2089, 0.0485], ["Al", 0.537, 0.8605, 0.7957], ["Al", 0.7686, 0.4052, 0.0754], ["O", 0.2445, 0.6073, 0.1239], ["Al", 0.338, 0.1816, 0.4966], ["Al", 0.3908, 0.3844, 0.5893], ["O", 0.131, 0.7679, 0.2842], ["O", 0.6808, 0.0872, 0.6086], ["O", 0.9068, 0.1258, 0.8207], ["O", 0.6571, 0.8867, 0.8623], ["Ga", 0.371, 0.6487, 0.514], ["O", 0.2465, 0.9049, 0.6743], ["Ga", 0.6093, 0.5718, 0.3664], ["O", 0.9201, 0.6808, 0.516], ["Al", 0.2377, 0.792, 0.3914], ["Al", 0.4927, 0.3214, 0.3135], ["O", 0.1804, 0.0203, 0.1704], ["Ga", 0.428, 0.0949, 0.1492], ["Ga", 0.4331, 0.3239, 0.8475], ["O", 0.2987, 0.2693, 0.6181], ["O", 0.8902, 0.7803, 0.8872], ["Al", 0.1935, 0.2988, 0.7349], ["O", 0.7168, 0.5909, 0.6047], ["Al", 0.856, 0.5599, 0.5872], ["Al", 0.1758, 0.4507, 0.4679], ["O", 0.5351, 0.6946, 0.7621], ["Al", 0.2421, 0.2641, 0.26], ["O", 0.9414, 0.0638, 0.2065], ["Al", 0.1807, 0.0328, 0.3255], ["O", 0.6001, 0.5777, 0.1974], ["O", 0.3173, 0.6602, 0.357], ["O", 0.0389, 0.3304, 0.8045], ["O", 0.7118, 0.8151, 0.5592], ["Al", 0.9559, 0.3159, 0.4862], ["O", 0.8055, 0.5532, 0.0976], ["O", 0.8765, 0.0129, 0.5086], ["Al", 0.6151, 0.6991, 0.614], ["O", 0.6255, 0.3637, 0.0697], ["O", 0.0196, 0.7346, 0.0746], ["O", 0.0005, 0.3242, 0.3351], ["O", 0.2491, 0.809, 0.045], ["Al", 0.2207, 0.5949, 0.758], ["O", 0.5797, 0.958, 0.4204], ["O", 0.4615, 0.0013, 0.2689], ["O", 0.4325, 0.2961, 0.4569], ["Al", 0.8034, 0.1403, 0.5568], ["O", 0.8381, 0.3633, 0.9347], ["O", 0.3747, 0.8203, 0.5], ["Al", 0.6055, 0.0487, 0.289], ["O", 0.4274, 0.97, 0.7927], ["O", 0.3917, 0.044, 0.5327], ["O", 0.7529, 0.0184, 0.2702], ["O", 0.9025, 0.2412, 0.6144], ["Al", 0.0049, 0.9262, 0.5162], ["O", 0.123, 0.1564, 0.6943], ["Ga", 0.9752, 0.4881, 0.3303], ["Al", 0.1521, 0.7349, 0.1384], ["O", 0.0655, 0.9665, 0.0076], ["O", 0.0931, 0.5657, 0.4118], ["O", 0.1289, 0.2298, 0.1726], ["O", 0.4643, 0.4462, 0.9472]]}, "run_times": ["r²SCAN and HSE06 on the channel's crystal in our DFT code (8 atoms): 8 s on 16 vCPUs (Intel Xeon).", "melt and quench of the insulator on the channel with PET-MAD, 10 runs (295 atoms): 849 to 2,560 s each on 16 vCPUs (AMD EPYC, Intel Xeon).", "r²SCAN relaxation of the stack in our DFT code, 10 runs (391 atoms): 155 to 551 s each on 16 vCPUs (AMD EPYC, Intel Xeon).", "melt, quench and vibrations of the glass with PET-MAD, on its energy's gradient, 6 runs (125 atoms): 4,374 to 4,922 s each on 4 vCPUs (AMD EPYC).", "r²SCAN relaxation of the glass in our DFT code, 6 runs (125 atoms): 120 to 239 s each on 16 vCPUs (AMD EPYC, Intel Xeon).", "levels of the glass in our DFT code, once with HSE06 and twice with dielectric-dependent PBE0, 6 runs (125 atoms): 197 to 391 s each on 16 vCPUs (AMD EPYC, Intel Xeon)."]}